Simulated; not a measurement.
{"formula": "Ga3AlSb4", "space_group": "P-43m", "property": "point defect", "of": {"defect": "C on Sb's site"}, "method": {"name": "r²SCAN+rVV10 supercell at one k-point, searched from several starting structures in PBEsol, corrected for its size, and set against HSE06's band edges", "program": "VASP 6.6.1, with our DFT code for the band edges and the permittivity, and pydefect 0.10.1 for the correction", "known_error": "Twenty-four acceptors' levels were 0.26 eV from measured ones on average, and mostly too deep; formation energies were 0.5 eV off for Schottky and Frenkel pairs, nearly all in halides, and a like calculation of neutral oxygen vacancies was 0.8 eV off."}, "notes": ["Charges from +1 to −1 were calculated, in a supercell of 48 atoms whose images lie 10.6 Å apart. There, at one mean-value k-point, away from Γ, VASP relaxed six defect structures with PBEsol, and then, with r²SCAN+rVV10, the best at each charge that the defect held. A relaxation stops, often at its first step in the second functional, once it is predicted to gain under 4 meV more in the first or 8 meV in the second, and that gain is counted. One that runs out of steps may have up to 50 meV left. The size correction (after Kumagai and Oba) uses a static permittivity of 14.8.", "Only the nearest neighbours are listed, so longer bonds may be left out.", "The remaining notes are on the crystal's structure and ground state.", "Without spin–orbit coupling, a narrow gap in r²SCAN+rVV10 of a compound of Sb, Te, Hg or Tl can be too wide as well as too narrow.", "With spin–orbit coupling a gap in r²SCAN+rVV10 is usually too narrow, so it needn't be nearer the real one than the gap without."], "structure": {"cell": {"a": 6.119}, "sites": [["Ga", "3c", 0, 0.5, 0.5], ["Al", "1a", 0, 0, 0], ["Sb", "4e", 0.2507, 0.2507, 0.2507]], "relaxed_in": "r²SCAN+rVV10", "starting_structure": "an ordered model of a disordered alloy, made by putting other elements into a structure from the Materials Project or the Crystallography Open Database and relaxing it with the learned potential PET-OMat"}, "values": {"host_band_gap_eV": 1.06, "stable_charges": [0, -1], "transition_levels": [{"charges": "0/-1", "above_valence_band_eV": 0.02, "below_conduction_band_eV": 1.04, "kind": "shallow acceptor"}], "formation_energy_with_fermi_level_at_valence_band_top_eV": {"0": 2.54, "-1": 2.56}, "formation_energy_with_fermi_level_in_mid_gap_eV": 2.03, "growth_for_these_energies": {"favours_the_defect": "most", "chemical_potentials_from_elements_at_0_K_eV": {"C": 0.0, "Sb": -0.08}, "in_equilibrium_with": ["elemental C", "solid GaSb from the Materials Project", "solid Al₄C₃ from the Materials Project"]}}, "ground_state": {"method": "r²SCAN+rVV10", "program": "our DFT code", "energy_above_hull_meV_per_atom": 2, "magnetic_order": "none"}, "notes_on_the_results": {"notes": ["Aligned by the mean electrostatic potential, HSE06's valence-band top lies 0.15 eV below r²SCAN+rVV10's, and its conduction-band bottom 0.20 eV above r²SCAN+rVV10's, whose gap is 0.71 eV with the supercell's settings. These values leave out spin–orbit coupling, which narrows the ground state's gap by 0.22 eV. Unless it is said below, a deep level stays put while those edges move, so its depth changes by that edge's shift.", "The level (0/−1) is shallow: no deeper state of its hole was found by a search that began in PBEsol, and a hydrogen-like model with a calculated band mass of 0.37 free-electron masses binds it by roughly 0.023 eV.", "At a charge of −1, it has 1 Al at 2.03 Å and 3 Ga at 2.08 Å, where Sb had 3 Ga at 2.65 Å and 1 Al at 2.66 Å.", "These energies put the crystal 2 meV per atom above its competing phases of other formulas, which is within the functional's error, so it is taken as level with them, which narrows the chemical potentials' range or fixes them."]}, "run_times": {"this_property": ["Our DFT code, r²SCAN single point, 2 runs (8 atoms): 6 s (54 k-points) and 10 s (256 k-points) on 4 vCPUs (AMD EPYC).", "Our DFT code, r²SCAN single point with band energies, 3 runs (8 atoms, 5×5×5 k-mesh): from 6 s (bands at 4 k-points) to 12 s (bands at 36 k-points) on 4 vCPUs (AMD EPYC), summing to 27 s.", "Our DFT code, HSE06 single point with band energies (8 atoms, 5×5×5 k-mesh, bands at 2 k-points): 44 s on 16 vCPUs (AMD EPYC).", "Our DFT code, r²SCAN DFPT Γ-point phonons, permittivity and Born charges with their ground state (8 atoms, 256 k-points, 256-point k-mesh for the density and further k-points of its own for the field's response): 49 s on 16 vCPUs (AMD EPYC).", "pydefect, finite-size charge corrections, 5 runs: 2 to 3 s each on 4 vCPUs, summing to 12 s.", "Its runs, timed or not, include those on the perfect crystal, and any on an element, but not those behind its hull of competing phases."]}}